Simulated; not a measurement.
{"about": "The threshold displacement energy is the least kinetic energy that one atom of a crystal has to be given for a defect to be left behind. It decides which ions and electrons damage the crystal in plasma etching, ion implantation and electron microscopy, and it depends strongly on the direction of the kick.", "case": "S, bonded to 3 Mo, in MoS2 (2H structure), kicked in one direction (about 3° off the line of one of its bonds, towards that neighbour, 3° from pointing at a bonded neighbour)", "series": ["Displacing S, bonded to 3 Mo, in MoS2 (2H structure), as the kick's direction (indexed in hexagonal axes) changes", "Displacing an atom X, bonded to 3 A, in crystals AX2 of the 2H structure, with the kick's direction fixed (about 3° off the line of one of its bonds, towards that neighbour, 3° from pointing at a bonded neighbour), as the crystal changes"], "method": "Born–Oppenheimer molecular dynamics in r²SCAN, in VASP (plane waves to 300 eV, the PAW files Mo_pv, S, the Γ point alone, no spin, and Gaussian smearing of 0.1 eV), in a cell of 150 atoms at the lattice constants of r²SCAN+rVV10. One atom of the relaxed crystal is given the kick, and our own velocity Verlet integrator moves the atoms on VASP's forces. Friction on the half of the atoms that lie farthest from the kick stands in for the rest of the crystal. A trajectory ends once every atom is back on a site of its own element, though not necessarily its first one, or once the damage has stopped changing. What is left is then relaxed, and counts as damage if an atom is still out of place and the cell lies over 0.5 eV above the perfect one. The kick is raised in strides of 20%, or more while no atom gets far, and the first stride that leaves damage is halved. Where an atom first went over 1.8 bonds and came back, at under two thirds of the threshold, the kicks 9.5% on either side are tried too. This is the bulk crystal, in which the next layer stops an atom that would leave a monolayer.", "limits": "The nuclei are classical and start at rest, with no thermal or zero-point motion, which would blur the threshold. The electrons stay in their lowest state without spin, so excited states and doping play no part. The cell as a whole is neutral, though a vacancy and an interstitial in it can take opposite charges. Damage counts as lasting if it's still there at the end, however small the barrier to its healing, so much of it may not survive at room temperature. A stronger kick doesn't always leave more damage, and a narrow window of damage can be missed between the kicks that were tried, or below them.", "tests_of_the_method": "The cell's size, the friction and the rules for ending a trajectory were tested without DFT, on 180 thresholds in eight classical models of Si, diamond, SiC, GaN, CdTe, quartz and MgO, against longer runs in cells of about 4,000 atoms with no friction, and with the damage relaxed in both. Of the thresholds for any damage, 60% were the same and 86% within 20%, but 8% differed by over a factor of 1.5, and those for a vacancy and an interstitial did about as well. In the same models a search in steps of 9.5% found a lower window of damage in a tenth of the cases, a median 30% lower. The PAW files' errors at short range are from two free atoms' energy in r²SCAN, in VASP at 400 eV, less that with all electrons, in PySCF. Of 24 relaxed vacancy–interstitial pairs that were drawn at random (in Al2O3, AlN, GaAs, Ge, MgO, Si3N4, SiC, SiGe, SiO2), and run for 0.5 ps at about 250 K, 24 lasted. ", "lab_check": "In crystals of this sort these thresholds haven't been checked against measurements. In oxides, the same method's least thresholds for O came out 60% and 72% under two measured ones.", "crystal_in_r²SCAN": {"name": "MoS2 (2H structure)", "axes_in_which_directions_are_indexed_Å": {"a": [3.173, 0.0, 0.0], "b": [-1.587, 2.748, 0.0], "c": [0.0, 0.0, 12.435]}, "volume_per_atom_Å³": 18.07, "masses_Da": {"Mo": 95.95, "S": 32.06}, "shortest_distance_between_the_supercell's_images_Å": 15.0, "the_struck_atom's_bonds_Å": {"Mo": [2.4, 2.4, 2.4]}, "note": "The cell, and so its axes and volume, are r²SCAN+rVV10's.", "the_struck_atom's_Bader_charge": -0.61, "mean_Bader_charges": {"Mo": 1.22, "S": -0.61}}, "direction": {"name": "about 3° off the line of one of its bonds, towards that neighbour, 3° from pointing at a bonded neighbour", "unit_vector": [-0.626, -0.371, 0.686], "atoms_near_its_line": [{"element": "Mo", "ahead_Å": 0.38, "aside_Å": 2.37}, {"element": "Mo", "ahead_Å": 0.41, "aside_Å": 2.37}, {"element": "S", "ahead_Å": 2.13, "aside_Å": 2.26}, {"element": "Mo", "ahead_Å": 2.4, "aside_Å": 0.13}, {"element": "S", "ahead_Å": 4.12, "aside_Å": 1.67}, {"element": "S", "ahead_Å": 4.14, "aside_Å": 1.6}]}, "threshold_displacement_energy_in_r²SCAN": {"for_any_lasting_damage": {"eV": 23.7, "between_eV": [22.6, 24.8]}, "for_a_vacancy_and_an_interstitial": {"eV": 23.7, "between_eV": [22.6, 24.8]}, "about": "Each is the middle of the two kicks that it lies between. The second needs an empty site: one that is left over when as many sites as possible are each given an atom of their own, within 0.8 of their shortest bond, or 0.65 for an atom of another element that has a nearer site. The second is usually sought up to three times the first, or 153 eV. The first also counts switched bonds and swapped atoms, if they cost over 0.5 eV. Either counts damage among any of the crystal's elements, and not only the struck one."}, "kicks_tried_in_r²SCAN": [{"kick_eV": 6.91, "outcome": "no damage: the crystal healed", "farthest_move_of_the_struck_atom_Å": 0.75, "most_kinetic_energy_of_another_atom_eV": 3.1, "fs": 64, "steps": 22, "drift_in_energy_as_percent_of_the_kick": 0.8}, {"kick_eV": 11.9, "outcome": "no damage: the crystal healed", "farthest_move_of_the_struck_atom_Å": 1.42, "most_kinetic_energy_of_another_atom_eV": 5.9, "fs": 246, "steps": 70, "drift_in_energy_as_percent_of_the_kick": 0.4}, {"kick_eV": 17.2, "outcome": "no damage: the crystal healed", "farthest_move_of_the_struck_atom_Å": 2.11, "most_kinetic_energy_of_another_atom_eV": 9.1, "fs": 290, "steps": 95, "drift_in_energy_as_percent_of_the_kick": -0.4}, {"kick_eV": 20.6, "outcome": "no damage: the crystal healed", "farthest_move_of_the_struck_atom_Å": 2.56, "most_kinetic_energy_of_another_atom_eV": 11.3, "fs": 386, "steps": 131, "drift_in_energy_as_percent_of_the_kick": 0.0}, {"kick_eV": 22.6, "outcome": "no damage: the crystal healed", "farthest_move_of_the_struck_atom_Å": 2.77, "most_kinetic_energy_of_another_atom_eV": 12.6, "fs": 380, "steps": 132, "drift_in_energy_as_percent_of_the_kick": -0.6}, {"kick_eV": 24.8, "outcome": "damage (empty sites: 1 S; atoms between sites or sharing one: 1 S)", "farthest_move_of_the_struck_atom_Å": 6.13, "most_kinetic_energy_of_another_atom_eV": 14.0, "stored_energy_eV": 6.05, "fs": 832, "steps": 190, "drift_in_energy_as_percent_of_the_kick": -0.3}], "course_of_the_weakest_damaging_kick_in_r²SCAN": {"kick_eV": 24.8, "columns": ["fs", "the struck atom's distance from its site, Å", "its kinetic energy, eV", "the cell's potential energy, eV"], "rows": [[3.71, 0.45, 22.53, 2.22], [5.69, 0.67, 18.06, 6.56], [7.98, 0.88, 9.05, 14.77], [12.42, 1.0, 0.65, 15.25], [18.01, 0.73, 7.2, 3.32], [26.26, 0.23, 7.73, 6.06], [39.83, 0.76, 6.39, 9.24], [58.65, 1.73, 3.2, 15.53], [91.55, 2.81, 0.79, 17.73], [132.01, 3.19, 0.77, 17.77], [197.03, 4.61, 0.67, 16.34], [298.85, 4.79, 0.01, 11.66], [444.8, 5.5, 0.22, 14.27], [661.67, 5.37, 0.03, 12.33]], "highest_potential_energy": {"eV": 19.93, "as_percent_of_the_kick": 80, "fs": 111.5, "the_struck_atom's_distance_from_its_site_Å": 3.11}, "most_kinetic_energy_of_another_atom": {"element": "Mo", "eV": 13.97, "fs": 18.0}, "closest_approaches_Å": {"Mo–Mo": 2.49, "Mo–S": 1.49, "S–S": 1.79}, "error_of_the_PAW_files_for_two_free_atoms_that_close_as_percent_of_the_kick": {"Mo–S": 1.2, "S–S": -0.4}}, "what_it_leaves_in_r²SCAN": {"kick_eV": 24.8, "the_struck_atom_ends": "between sites, 5.6 Å from its start", "empty_sites": [{"element": "S", "from_the_struck_atom's_site_Å": 0.0}], "atoms_out_of_place": 1, "those_atoms": [{"atom": "the struck S (number 2)", "moved_Å": 5.57, "nearest_site": "S", "from_that_site_Å": 1.34, "from_the_nearest_empty_site_or_its_periodic_image_Å": 5.57, "neighbours_Å": [["S", 1.86]]}], "atoms_that_took_a_like_atom's_site": 0, "stored_energy_eV": 6.05, "stored_as_percent_of_the_kick": 24}, "energies_by_method": {"about": "Single points in VASP, without spin, on the r²SCAN structures from the kick of 24.8 eV, each less the perfect cell's energy in the same method. They show how far the methods agree on the energies behind the threshold, and aren't thresholds themselves.", "potential_energy_of_its_highest_frame": {"r²SCAN": {"eV": 19.93}, "PBEsol": {"eV": 18.22, "percent_over_r²SCAN": -8.6}, "RPBE": {"eV": 19.21, "percent_over_r²SCAN": -3.6}, "HSE06": {"eV": 19.76, "percent_over_r²SCAN": -0.9}, "with_other_settings": {"r²SCAN on four k-points": {"eV": 19.91, "percent_over_r²SCAN": -0.1}, "r²SCAN at 500 eV, with the PAW files Mo_sv_GW, S_h": {"eV": 19.94, "percent_over_r²SCAN": 0.1}}, "the_methods_agree_on_its_sign": true}, "energy_stored_in_the_relaxed_damage": {"r²SCAN": {"eV": 6.05}, "PBEsol": {"eV": 5.59, "percent_over_r²SCAN": -7.6}, "RPBE": {"eV": 5.89, "percent_over_r²SCAN": -2.7}, "HSE06": {"eV": 6.08, "percent_over_r²SCAN": 0.5}, "with_other_settings": {"r²SCAN on four k-points": {"eV": 6.05, "percent_over_r²SCAN": -0.1}, "r²SCAN at 500 eV, with the PAW files Mo_sv_GW, S_h": {"eV": 6.05, "percent_over_r²SCAN": 0.0}}, "the_methods_agree_on_its_sign": true}, "spin": "In r²SCAN, a start from parallel moments on the atoms around the damage finds no lower state with spin."}, "projectiles_from_r²SCAN's_threshold_for_any_damage": {"about": "The least energy with which each could hand a free atom of this element 23.7 eV, in one head-on collision. These aren't a real ion's thresholds: it loses energy on its way in and pushes on several atoms at once, but in a compound can hand on more by way of another element's atom.", "ions_eV": {"H": 200.0, "He": 60.0, "B": 31.4, "F": 25.4, "Ar": 24.0, "As": 28.2, "Xe": 37.6}, "electron_keV": 273.0}, "repeats": [{"method": "r²SCAN as above, in steps of 9.5% down to half the threshold, to see whether the search had passed over a window of damage", "kicks_that_left_no_damage_eV": [11.9, 13.1, 14.3, 15.7, 17.2, 18.8, 20.6, 22.6], "kicks_that_left_damage_eV": []}], "structures": {"about": "Lengths are in Å, positions are Cartesian, and atoms are counted from 0.", "primitive_cell": {"symbols": ["Mo", "Mo", "S", "S", "S", "S"], "cell": [[3.1732, 0.0, 0.0], [-1.5866, 2.7481, 0.0], [0.0, 0.0, 12.4355]], "positions": [[0.0, 1.832, 3.1089], [1.5866, 0.916, 9.3266], [0.0, 1.832, 7.7709], [1.5866, 0.916, 4.6646], [1.5866, 0.916, 1.5531], [0.0, 1.832, 10.8823]]}, "struck_atom_of_the_primitive_cell": 2, "supercell_in_primitive_vectors": [[3, 2, -1], [2, 3, 1], [5, 0, 0]], "struck_atom_of_the_supercell": {"number": 2, "starts_at": [0.0, 1.832, 7.773]}, "supercell_after_the_kick_of_24.8_eV": {"symbols": ["Mo", "Mo", "S", "S", "S", "S", "Mo", "Mo", "S", "S", "S", "S", "Mo", "Mo", "S", "S", "S", "S", "Mo", "Mo", "S", "S", "S", "S", "Mo", "Mo", "S", "S", "S", "S", "Mo", "Mo", "S", "S", "S", "S", "Mo", "Mo", "S", "S", "S", "S", "Mo", "Mo", "S", "S", "S", "S", "Mo", "Mo", "S", "S", "S", "S", "Mo", "Mo", "S", "S", "S", "S", "Mo", "Mo", "S", "S", "S", "S", "Mo", "Mo", "S", "S", "S", "S", "Mo", "Mo", "S", "S", "S", "S", "Mo", "Mo", "S", "S", "S", "S", "Mo", "Mo", "S", "S", "S", "S", "Mo", "Mo", "S", "S", "S", "S", "Mo", "Mo", "S", "S", "S", "S", "Mo", "Mo", "S", "S", "S", "S", "Mo", "Mo", "S", "S", "S", "S", "Mo", "Mo", "S", "S", "S", "S", "Mo", "Mo", "S", "S", "S", "S", "Mo", "Mo", "S", "S", "S", "S", "Mo", "Mo", "S", "S", "S", "S", "Mo", "Mo", "S", "S", "S", "S", "Mo", "Mo", "S", "S", "S", "S"], "cell": [[6.3464, 5.4961, -12.4355], [1.5866, 8.2442, 12.4355], [15.8659, 0.0, 0.0]], "positions": [[0.0, 1.83, 3.06], [1.54, 0.93, 9.47], [4.68, 4.55, 6.43], [1.6, 0.94, 4.61], [1.55, 0.89, 1.5], [-0.02, 1.82, 11.0], [3.16, 1.81, 2.99], [4.74, 0.91, 9.44], [3.1, 1.89, 7.96], [4.76, 0.95, 4.59], [4.76, 0.88, 1.48], [3.14, 1.72, 11.07], [1.56, 4.58, 2.99], [3.08, 3.61, 9.63], [1.6, 4.49, 7.96], [3.13, 3.64, 4.47], [3.15, 3.65, 1.43], [1.47, 4.61, 11.07], [6.35, 1.82, 3.01], [7.93, 0.9, 9.39], [6.32, 1.89, 7.92], [7.91, 0.93, 4.62], [7.97, 0.89, 1.51], [6.37, 1.73, 11.03], [4.76, 4.58, 2.97], [6.4, 3.62, 9.59], [4.73, 4.56, 8.3], [6.37, 3.65, 4.49], [6.37, 3.65, 1.44], [4.76, 4.58, 11.13], [3.16, 7.34, 3.01], [4.75, 6.48, 9.6], [3.21, 7.27, 7.92], [4.76, 6.45, 4.49], [4.76, 6.44, 1.44], [3.1, 7.39, 11.03], [9.52, 1.83, 3.08], [11.12, 0.91, 9.34], [9.51, 1.85, 7.82], [11.1, 0.93, 4.65], [11.12, 0.91, 1.55], [9.55, 1.81, 10.92], [7.95, 4.58, 3.01], [9.53, 3.66, 9.4], [7.87, 4.56, 7.92], [9.5, 3.67, 4.62], [9.56, 3.65, 1.51], [8.02, 4.6, 11.03], [6.36, 7.34, 3.01], [7.93, 6.41, 9.44], [6.3, 7.29, 7.92], [7.91, 6.4, 4.6], [7.96, 6.43, 1.49], [6.41, 7.39, 11.03], [4.76, 10.08, 3.08], [6.35, 9.17, 9.4], [4.77, 10.06, 7.82], [6.34, 9.14, 4.62], [6.35, 9.2, 1.52], [4.75, 10.11, 10.92], [12.69, 1.83, 3.1], [14.33, 0.94, 9.41], [12.77, 1.83, 7.82], [14.29, 0.93, 4.65], [14.26, 0.91, 1.54], [12.7, 1.81, 10.92], [11.11, 4.58, 3.09], [12.72, 3.64, 9.37], [11.11, 4.56, 7.82], [12.7, 3.67, 4.65], [12.69, 3.66, 1.54], [11.14, 4.59, 10.91], [9.52, 7.33, 3.09], [11.11, 6.41, 9.34], [9.48, 7.3, 7.82], [11.1, 6.41, 4.65], [11.12, 6.42, 1.55], [9.56, 7.35, 10.92], [7.93, 10.08, 3.1], [9.52, 9.17, 9.34], [7.91, 10.09, 7.82], [9.51, 9.15, 4.66], [9.53, 9.17, 1.56], [7.96, 10.1, 10.91], [6.34, 12.83, 3.11], [7.93, 11.94, 9.37], [6.39, 12.89, 7.82], [7.94, 11.91, 4.66], [7.92, 11.91, 1.55], [6.33, 12.84, 10.92], [14.27, 4.58, 3.08], [15.86, 3.62, 9.47], [14.34, 4.49, 7.84], [15.89, 3.67, 4.6], [15.82, 3.65, 1.49], [14.26, 4.59, 10.94], [12.69, 7.33, 3.11], [14.28, 6.39, 9.34], [12.7, 7.3, 7.77], [14.29, 6.4, 4.65], [14.26, 6.42, 1.54], [12.7, 7.34, 10.88], [11.11, 10.08, 3.12], [12.69, 9.16, 9.31], [11.09, 10.09, 7.77], [12.7, 9.16, 4.67], [12.69, 9.16, 1.57], [11.12, 10.07, 10.88], [9.52, 12.82, 3.09], [11.1, 11.92, 9.34], [9.48, 12.92, 7.84], [11.11, 11.93, 4.65], [11.1, 11.9, 1.55], [9.52, 12.81, 10.94], [15.86, 7.33, 3.08], [17.44, 6.4, 9.44], [15.9, 7.29, 7.82], [17.47, 6.39, 4.58], [17.42, 6.44, 1.47], [15.82, 7.35, 10.91], [14.28, 10.08, 3.11], [15.86, 9.16, 9.33], [14.28, 10.08, 7.77], [15.88, 9.15, 4.65], [15.86, 9.17, 1.55], [14.27, 10.07, 10.87], [12.69, 12.82, 3.08], [14.28, 11.91, 9.33], [12.68, 12.88, 7.82], [14.28, 11.92, 4.65], [14.29, 11.9, 1.55], [12.69, 12.77, 10.91], [17.45, 10.08, 3.09], [19.03, 9.16, 9.39], [17.47, 10.06, 7.79], [19.04, 9.14, 4.62], [19.03, 9.2, 1.51], [17.42, 10.1, 10.9], [15.87, 12.82, 3.09], [17.45, 11.91, 9.33], [15.86, 12.85, 7.79], [17.45, 11.91, 4.66], [17.46, 11.91, 1.55], [15.87, 12.79, 10.9], [19.04, 12.83, 3.11], [20.63, 11.92, 9.34], [19.05, 12.83, 7.78], [20.63, 11.9, 4.66], [20.63, 11.92, 1.55], [19.04, 12.82, 10.88]]}}, "run_times": ["r²SCAN+rVV10 relaxation of the crystal's own cell in VASP (6 atoms): 153 s on 16 vCPUs (AMD EPYC).", "r²SCAN relaxation in VASP (150 atoms): 508 s on 32 vCPUs (AMD EPYC).", "a leg of a r²SCAN trajectory in VASP, 18 runs (150 atoms): 878 to 3,669 s each on 32 vCPUs (AMD EPYC, Intel Xeon).", "r²SCAN relaxation after a trajectory, in VASP (150 atoms): 750 s on 32 vCPUs (AMD EPYC).", "single points in VASP (r²SCAN, PBEsol, RPBE), 3 runs (150 atoms): 231 to 395 s each on 32 vCPUs (AMD EPYC, Intel Xeon).", "single point in VASP (r²SCAN), 7 runs (150 atoms): 315 to 856 s each on 32 vCPUs (AMD EPYC, Intel Xeon).", "single points in VASP (r²SCAN, HSE06), 3 runs (150 atoms): 2,317 to 2,572 s each on 32 vCPUs (AMD EPYC).", "r²SCAN single point in VASP, with Bader's charges by critic2 (150 atoms): 210 s on 32 vCPUs (AMD EPYC)."]}